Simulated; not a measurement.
{"formula": "Zr3NiRh2Ga3", "space_group": "P-62m", "property": "Bader charges", "method": {"name": "r²SCAN, with Bader's analysis of the density", "program": "our DFT code", "known_error": "In our tests on over 100 crystals, our DFT code's and VASP's mean charges of an element differed by 0.01 e in the median, and by about 0.3 e at most, in perchlorates, where our DFT code's match a calculation with all the electrons."}, "notes": ["A Bader charge is not an oxidation state: in a salt it's usually smaller, and in an alloy it also counts how the atoms share the space.", "Our own script averages the atoms' charges, and gives any maximum of the density on a bond between two like atoms of a non-metal or metalloid to those atoms.", "Electrons between the atoms, as in an electride, count as an atom's unless the density has a maximum there."], "values": {"mean_charges_e": {"Zr": 1.63, "Ni": -0.91, "Rh": -1.64, "Ga": -0.23}, "mean_basin_volumes_Å3": {"Zr": 13.7, "Ni": 15.2, "Rh": 21.5, "Ga": 16.3}}, "structure": {"cell": {"a": 7.093, "c": 3.403}, "sites": [["Zr", "3f", 0.399, 0, 0], ["Ni", "1a", 0, 0, 0], ["Rh", "2d", "1/3", "2/3", 0.5], ["Ga", "3g", 0.7456, 0, 0.5]], "relaxed_in": "r²SCAN", "starting_structure": "a calculated one from the Open Quantum Materials Database"}, "ground_state": {"method": "r²SCAN", "program": "our DFT code", "energy_above_hull_meV_per_atom": 0, "magnetic_order": "none"}, "run_times": {"this_property": ["Our DFT code, r²SCAN single point with Bader charges (9 atoms, 735 k-points): 38 s on 4 vCPUs (AMD EPYC)."]}}